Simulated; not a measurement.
{"formula": "BeSe", "space_group": "F-43m", "property": "an insulator's band gap by Slater's half-occupation idea, a semilocal stand-in for GW", "method": {"name": "the DFT-1/2 method, starting from the crystal as relaxed in r²SCAN", "program": "VASP 6.6.1; Quantum ESPRESSO 7.5 for the free atoms' tabulated potentials", "run_in": "PBEsol-1/2", "in_general": "Ferreira, Marques and Teles's method (2008) adds to PBEsol the change in an atom's potential on losing half an electron, cut off to give the widest gap. It is self-consistent, without spin–orbit coupling. Against Tran and Blaha's measured gaps (2017), ours average 0.3 eV too wide for 32 semiconductors (at worst 1.0), and too narrow for five wide-gap oxides (0.5), seven wide-gap halides (1.0), and copper(I) oxide and halides (0.9). Quantum ESPRESSO's atomic code gives that change in the potential, and VASP the levels. Our own scripts trim the change, add it to the PAW data, choose the shells and radii, and find the band edges.", "caveats": ["Its base functional and its rule for d shells were kept here partly because the alternatives overshot measured gaps further, and this crystal may have been among those compared."]}, "values": {"band_gap_in_PBEsol-1/2_in_eV": 4.27, "excess_of_the_least_direct_gap_over_the_band_gap_in_PBEsol-1/2_in_eV": 1.5}, "structure": {"cell": {"a": 5.163}, "sites": [["Be", "4a", 0, 0, 0], ["Se", "4c", 0.25, 0.25, 0.25]], "relaxed_in": "r²SCAN", "starting_structure": "a calculated one from the Materials Project"}, "notes_on_the_results": {"notes": ["Band gap in PBEsol-1/2, by VASP, on the structure that r²SCAN gave: 4.27 eV, indirect, from Γ to X. The least direct gap is 5.76 eV, at Γ.", "In plain PBEsol, the valence top's projection on the atoms' orbitals is 91% Se p. Half an electron was taken from Se 4p.", "The radius was scanned on a coarser k-mesh, where plain PBEsol gives a gap of 2.48 eV. With Se 4p's potential cut off at 1.66, 1.94 and 2.27 Å, the gap is 4.16, 4.23 and 3.76 eV, so 1.83 Å was taken, at the peak of a curve through those.", "With the correction, the projection is 93% Se p at the valence top, and 47% Be p, 31% Se d and 22% Se s at the conduction bottom.", "Band gap in r²SCAN itself, by our DFT code in the ground state: 3.13 eV, indirect, from Γ to X."]}, "run_times": {"this_calculation": ["VASP, PBEsol-1/2 ground state and band-edge search, with the coarser runs that choose the correction (2 atoms, 7×7×7 k-mesh): 23 s on 16 vCPUs (Intel Xeon)."]}}